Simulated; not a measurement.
{"formula": "Ti3VS6", "space_group": "R-3", "property": "electric field gradients and quadrupole couplings", "method": {"name": "r²SCAN", "program": "dft", "known_error": "In our tests on 74 crystals, none a known magnet or with a U, 83 quadrupole couplings lay typically 10% from the measured ones, but small ones can be far off, and in four salts with nearly degenerate d orbitals Fe's Mössbauer splittings were mostly 1.6 to 3 times too large."}, "notes": ["The gradients are for atoms at rest. Vzz is the tensor's principal value of largest size. A coupling is the size of eQVzz/h, for the isotope's tabulated quadrupole moment Q (Stone, IAEA, INDC(NDS)-0833, 2021). A site's number counts its element's sites in the structure's order.", "The remaining notes are on the crystal's structure and ground state.", "Without a U, r²SCAN can turn an insulating sulfide or selenide with moments into a metal, as r²SCAN did GaV₄S₈ in our tests, though most such metals had no gap in HSE06 either.", "r²SCAN can give a metal moments that are too large, or that the real one lacks, and can choose the wrong order."], "caution": "Some of these results are doubtful; see the notes after them.", "values": {"sites": {"Ti1": {"Vzz_1e21_V_per_m2": -2.09, "asymmetry": 0.51, "isotope": "49Ti", "quadrupole_coupling_size_MHz": 12.5, "highest_NQR_line_MHz": 2.6}, "Ti2": {"Vzz_1e21_V_per_m2": -3.21, "asymmetry": 0.04, "isotope": "49Ti", "quadrupole_coupling_size_MHz": 19.1, "highest_NQR_line_MHz": 4.1}, "V": {"Vzz_1e21_V_per_m2": -0.26, "asymmetry": 0.42, "Vzz_axis": "at 48° to its shortest bond (to S)", "isotope": "51V", "quadrupole_coupling_size_MHz": 0.324, "highest_NQR_line_MHz": 0.068}, "S": {"Vzz_1e21_V_per_m2": -1.67, "asymmetry": 0.77, "isotope": "33S", "quadrupole_coupling_size_MHz": 2.81, "highest_NQR_line_MHz": 1.53}}}, "structure": {"cell": {"a": 5.921, "c": 17.581}, "sites": [["Ti", "3a", 0, 0, 0], ["Ti", "6c", 0, 0, 0.3298], ["V", "3b", 0, 0, 0.5], ["S", "18f", 0.003, 0.3381, 0.2509]], "relaxed_in": "r²SCAN", "starting_structure": "a calculated one from the Materials Project"}, "ground_state": {"method": "r²SCAN", "program": "dft", "energy_above_hull_meV_per_atom": 0, "magnetic_order": "antiferromagnetic"}, "notes_on_the_results": {"notes": ["By Löwdin's projections, V's d orbitals hold 3.77 electrons, and dxy + dx²−y² − (dxz + dyz)/2 − dz² is −0.04, with z along the axis of Vzz. These counts move charge from anions to cations, so they compare only between sites with like neighbours, and to about 0.03 electron. A positive imbalance makes Vzz more positive, but uneven p orbitals, which aren't counted, often outweigh it.", "At Ti1, Ti2 and S, a coarser mesh of k-points may change the gradient by up to a quarter, or by 0.04 × 10²¹ V/m² where it is small.", "The gradients are those of the magnetic state, whose order, uneven filling of the orbitals or slight distortion can give a site a gradient or an asymmetry that the structure's symmetry forbids. Where it makes a site's atoms differ, the largest is given. Vzz runs from −1.67 to +1.60 at S. An NQR line leaves out the hyperfine field of that order, which would split it.", "The remaining notes are on the crystal's structure and ground state.", "In its magnetic order, a distortion strains the crystal by up to 0.3% and shifts atoms by up to 0.03 Å, which is averaged out in the structure that is given."]}, "run_times": {"this_property": ["r²SCAN single point with electric field gradients, 2 runs (20 atoms, spin-polarised): 2.5 min (280 k-points) and 4.6 min (576 k-points) on 16 vCPUs (AMD EPYC).", "r²SCAN single point (20 atoms, 324 k-points, spin-polarised): 3.1 min on 16 vCPUs (AMD EPYC).", "Together these used 2.7 vCPU-hours."]}}